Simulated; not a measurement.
{"formula": "V4Cr3Ru2", "space_group": "P-3m1", "property": "relaxed structure and formation energy", "method": {"name": "r²SCAN", "program": "dft", "known_error": "On magnetic metals in our tests, it missed measured formation enthalpies by 0.08 eV per atom and volumes by 2% on average. Its competing phases and elements may have used any of our builds. Put on one zero, their energies agreed within 0.13 meV per atom in nine of ten, but about one magnetic run in fifty ended in another state."}, "notes": ["A learned potential took the relaxation's first steps, and DFT finished it. No distortion of lower symmetry was looked for, except any that an order of spins or orbitals brings, so the crystal may be unstable against one.", "The hull is built from a list of measured and predicted phases of these elements, in the same method. Most of those were relaxed by a learned potential and then loosely by DFT, which in a few left the potential's cell as it was.", "In our tests the cohesive energies of 22 transition metals missed by 0.4 eV per atom on average, and a compound carries its elements' errors in proportion.", "The states at the Fermi level are averaged over about 0.1 eV.", "A label such as V1 counts that element's sites, in the structure's order.", "The formation energy is relative to bcc V, antiferromagnetic bcc Cr and hcp Ru.", "Our list of phases has no other structure of this formula, so none was compared.", "r²SCAN puts the magnetic metals Cr, Fe and Co too low in energy beside many of their compounds, so one that has been made can seem unstable, most of all where that element is among its competing phases. In our tests, the formation energies of CoSb, Co₂P, Zr₂Co, HfCo₂, FeGe, FeSi and Cr₃Si lay about 0.1 to 0.2 eV per atom above measured ones, but those of Pt's alloys with Cr or Fe (CrPt₃, FePt, FePt₃ and Fe₃Pt) lay about as far below.", "r²SCAN can give a metal moments that are too large, or that the real one lacks, and can choose the wrong order."], "structure": {"cell": {"a": 4.197, "c": 7.783}, "sites": [["V", "2c", 0, 0, 0.3343], ["V", "2d", "1/3", "2/3", 0.1098], ["Cr", "1a", 0, 0, 0], ["Cr", "2d", "1/3", "2/3", 0.4432], ["Ru", "2d", "1/3", "2/3", 0.7811]], "relaxed_in": "r²SCAN", "before_relaxation": {"source": "a calculated one from the Alexandria database", "space_group": "P-3m1", "cell": {"a": 4.167, "c": 7.708}, "sites": [["V", "2c", 0, 0, 0.3362], ["V", "2d", "1/3", "2/3", 0.1102], ["Cr", "1a", 0, 0, 0], ["Cr", "2d", "1/3", "2/3", 0.4467], ["Ru", "2d", "1/3", "2/3", 0.7769]]}}, "values": {"formation_energy_eV_per_atom": -0.201, "energy_above_hull_meV_per_atom": 49, "cohesive_energy_eV_per_atom": 4.84, "band_gap_eV": 0.0, "states_at_fermi_level_per_eV_per_atom": 0.34, "unenhanced_sommerfeld_coefficient_mJ_per_K2_per_mol_of_atoms": 0.8, "density_g_per_cm3": 7.86, "volume_Å3_per_atom": 13.19, "magnetic_order": "antiferromagnetic", "kind_of_order_is_decided_in_this_method": true, "net_moment_μB_per_formula_unit": 0.0, "dimensions_of_bonding": 3, "is_polar": false, "nearest_neighbours_Å": {"V–Ru": 2.56, "V–Cr": 2.57}, "neighbours": {"V1": "7 Cr (3 at 2.57, 1 at 2.60 and 3 at 2.98 Å), 4 V (1 at 2.58 and 3 at 2.99 Å) and 3 Ru at 2.58 Å", "V2": "4 Ru (1 at 2.56 and 3 at 2.57 Å), 4 Cr (3 at 2.57 and 1 at 2.59 Å) and 6 V (3 at 2.97 and 3 at 2.99 Å)", "Cr1": "8 V (6 at 2.57 and 2 at 2.60 Å) and 6 Ru at 2.96 Å", "Cr2": "7 V (3 at 2.57, 1 at 2.59 and 3 at 2.98 Å), 3 Cr at 2.58 Å and 4 Ru (1 at 2.63 and 3 at 2.99 Å)", "Ru": "7 V (1 at 2.56, 3 at 2.57 and 3 at 2.58 Å) and 7 Cr (1 at 2.63, 3 at 2.96 and 3 at 2.99 Å)"}, "lowest_mixture_of_other_formulas": [{"formula": "V2Ru", "space_group": "I4/mmm", "share_of_atoms": 0.667, "formation_energy_eV_per_atom": -0.374, "structure_is_from": "OQMD"}, {"formula": "Cr", "share_of_atoms": 0.333}], "energy_above_that_mixture_meV_per_atom": 49}, "run_times": {"relaxation_and_ground_state": ["The learned potential PET-OMat, first guess at the structure, which DFT may not use (9 atoms): 7 s on 4 vCPUs (Intel Xeon).", "r²SCAN single point, 17 runs (9 atoms): from 10 s (450 k-points, light settings) to 32 s (450 k-points, spin-polarised, light settings) on 4 vCPUs, summing to 6.4 min.", "r²SCAN single point, 12 runs (spin-polarised): from 10 s to 43 s (both of those: 18 atoms, 225 k-points, light settings) on 16 vCPUs, summing to 4.4 min.", "r²SCAN relaxation, 8 runs: from 9 s (9 atoms, 405 k-points, 5 steps) to 53 s (9 atoms, 375 k-points, spin-polarised, 10 steps) on 16 vCPUs, summing to 4.2 min.", "r²SCAN single point, 4 runs (9 atoms, spin-polarised): from 61 s (108 k-points) to 85 s (450 k-points, light settings) on 4 vCPUs, summing to 4.9 min.", "r²SCAN single point with band energies (18 atoms, 576 k-points, bands at 146 k-points, spin-polarised): 35 s on 16 vCPUs (AMD EPYC).", "Together these used 3.2 vCPU-hours."]}}